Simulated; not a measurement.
{"formula": "SrMgAg4Zn2", "space_group": "R-3m", "property": "orbital make-up of the electronic states", "method": {"name": "r²SCAN, with Löwdin's projections of the states", "program": "our DFT code", "known_error": "In our tests on 61 crystals, our DFT code and VASP agreed within 0.05 eV on a centre and 1 point on a share nine times in ten, but another choice of orbitals often changes a share by 10 to 60% of itself, and typically moves a centre by 0.1 eV, or by 0.3 for an early metal's d and 0.7 for a metal's p."}, "notes": ["Our DFT code projects the states on free atoms' orbitals, made orthogonal by Löwdin's method, and our own script averages over energy, so counts and shares are approximate.", "A shell's centre is the mean energy of the middle 80% of its filled states, over all its element's atoms, and its marks are the means around their 10% and 90% points. Its count includes its share of the bonds, so a formally empty shell has one too.", "In our tests against measurement (in arXiv:1505.05245 and arXiv:2007.11150), r²SCAN put the d states of Zn and Cd 1.6 to 3.2 eV too high.", "Energies are from the Fermi level, and states are counted down to −12 eV, or −17 for Zn 3d. A shell may have gaps between its marks, so its centre is a mean and needn't be a level. Weight in a distant band can pull a mark far out, and the centre too.", "Densities of states are of both spins, and are converged to about 5%, except beside narrow peaks and in dips. Those at the Fermi level are averaged over about 0.1 eV, so beside a steep edge they take in its tail.", "The empty d shell of Sr is projected on for the shares, and not for the counts.", "The d shell of Sr is wide enough to take in part of the neighbours' states, so its weight at the Fermi level can be too high."], "caution": "Some of these results are doubtful; see the notes after them.", "values": {"filled_shells": {"Ag 4d": {"electrons_per_atom": 9.9, "centre_eV": -5.22, "lower_mark_eV": -6.2, "upper_mark_eV": -4.5}, "Zn 3d": {"electrons_per_atom": 10.0, "centre_eV": -7.53, "lower_mark_eV": -7.6, "upper_mark_eV": -6.9}}, "states_at_the_fermi_level_per_eV_per_atom": 0.4, "mean_states_per_eV_per_atom_in_ranges_from_the_fermi_level": {"−1.5 to 0 eV": 0.34, "−0.3 to 0 eV": 0.38, "0 to 0.3 eV": 0.39, "0 to 1.5 eV": 0.38}, "shares_at_the_fermi_level_percent": {"Sr 4d": 24, "Ag 4d": 5, "the rest": 71}, "states_at_the_fermi_level_per_eV_per_atom_of_its_element": {"Sr 4d": 0.78, "Ag 4d": 0.037, "Zn 3d": 0.006}}, "structure": {"cell": {"a": 4.528, "c": 27.503}, "sites": [["Sr", "3a", 0, 0, 0], ["Mg", "3b", 0, 0, 0.5], ["Ag", "6c", 0, 0, 0.1272], ["Ag", "6c", 0, 0, 0.405], ["Zn", "6c", 0, 0, 0.2365]], "relaxed_in": "r²SCAN", "starting_structure": "a calculated one from the Alexandria database"}, "ground_state": {"method": "r²SCAN", "program": "our DFT code", "energy_above_hull_meV_per_atom": 97, "magnetic_order": "none"}, "notes_on_the_results": {"notes": ["Within 1.5 eV of the Fermi level the density of states, per eV and atom and averaged over about 0.1 eV, is highest (0.43) at +1.05 eV. Within 1.5 eV of the Fermi level it is lowest (0.29) at the lower end of that range.", "The rest of the states lies in shells that aren't named, such as most elements' outer s, or in no orbital, as between the atoms. At the Fermi level it is so large that the named shells are a poor description. Most metals' empty p shells aren't projected on, so their neighbours' counts and shares take in part of that weight."]}, "run_times": {"this_property": ["Our DFT code, r²SCAN single point with density of states, 2 runs (8 atoms, 9×9×9 k-mesh, 17×17×17 k-mesh for the density of states): 39 to 52 s each on 16 vCPUs (Intel Xeon).", "Of these, the runs added for the analysis of the shells (methods run: r²SCAN) used 10 vCPU-minutes.", "Of these, the runs added for the analysis of the Fermi level (methods run: r²SCAN) used 14 vCPU-minutes.", "A calculation may also rest on runs that weren't added for it."]}}